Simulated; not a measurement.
{"material": "amorphous SiO₂/largely crystalline HfO₂ with an oxide layer of 50% B and 50% Bi", "family": "dipole layers between amorphous silica and largely crystalline hafnia", "design": {"dopant": "Bi", "codopant": "B", "share": 50}, "added_cations_1e14_per_cm2": {"B": 3.63, "Bi": 3.63}, "method": "Learned potentials made this structure. NEP89 quenched the two films, and PET-MAD relaxed them, and then, with every mass set to 25 u, melted the middle of the stack at 5000 K, held it at 3200 K for 4.5 ps, cooled it to 1400 K in 9 ps and then to 100 K, and relaxed it. r²SCAN at 500 eV (PAW, Γ point, dipole correction) then relaxed it for up to 12 steps, towards 0.12 eV/Å. Atoms tagged 0 stayed where the potentials put them, and those tagged 2 moved as one body. The undoped stacks' and crystalline oxides' values were calculated beforehand in the DFT code, with the same PAW files. A threshold shift is the vacuum step of a blank, which is the same stack with a layer of HfO₂, less this stack's.", "check_against_measurements": "This method missed its check: for six elements, differences between mean shifts were 0.32 V off, where 0.25 was allowed and predicting no change gives 0.44. That supports a large change's direction, and not its size. The other quantities are unchecked. No measured shift was compared for B. No measured shift was compared for Bi.", "limits": "There is no silicon channel, gate metal or fixed charge, and the layer was put at the interface by hand. The potentials have no explicit long-range electrostatics. PET-MAD's energies favour large dipoles more than r²SCAN's do, so it probably exaggerates differences between layers. The slab's free faces can set its gap. The melt's height is fixed by an assumed volume for each oxide, which the added thickness mostly repeats.", "note": "This is one small glass. Its step scatters from glass to glass by 0.6 to 1.2 V, depending on the layer, so only the mean of many is a prediction. A state's shares are as the DFT code divides it among the atoms, and another division would give other shares.", "zero_of_the_shifts": "The blank only adds HfO₂ to HfO₂, which should shift nothing, yet its vacuum step lies 0.26 ± 0.05 V from that of the stack with no layer, for an unknown cause. So the zero of these shifts is unsure by about that much, and those from the blank were mostly more negative than the measured ones.", "threshold_shift_of_all_cells_V": {"mean": -0.601, "standard_error": 0.066, "cells": 128, "mean_from_the_stack_with_no_layer": -0.336}, "r2SCAN": {"vacuum_step_hafnia_less_silica_eV": -1.544, "slab_gap_eV": 3.717, "highest_filled_state_shares": {"O": 0.91, "Si": 0.0, "Hf": 0.01, "Bi": 0.06, "B": 0.02}, "lowest_empty_state_shares": {"O": 0.45, "Si": 0.01, "Hf": 0.07, "Bi": 0.46, "B": 0.01}, "threshold_shift_V": 0.149, "largest_force_left_eV_per_angstrom": 8.019, "dopants": {"B": {"effective_coordination_number": 2.84, "oxygen_bond_angstrom": 1.366, "share_of_its_oxygens_on_Si": 0.09, "share_of_its_oxygens_on_Hf": 0.64}, "Bi": {"effective_coordination_number": 3.49, "oxygen_bond_angstrom": 2.151, "share_of_its_oxygens_on_Si": 0.29, "share_of_its_oxygens_on_Hf": 0.5}}, "Si_O_Si_bridges": 45, "oxygens_on_one_Si": 6, "O_O_bonds": 0}, "structure_from_the_learned_potentials": {"cell_angstrom": [10.5, 10.5, 29.0], "elements": "O O Si O Si O O O O O Si Si O O O O O O O Si O O Si O O O O O Si O O O O Si O Si O Si O O Si O O O Si O O O Si O Si Si Si Si Si O O O O O O O O O Si Si Si Si O Si O Si O O O Hf O O O O O O O Hf Hf O O O O O Hf Hf O O O O O O Hf Hf O O Hf O Hf O O Hf Hf O Hf Hf O O Hf O Hf O O Hf O O O O O O Hf O Hf O O Hf O O O Hf O Hf Hf O O Hf Hf O Bi Bi Bi B O O O O O O B O O O O Bi O O B B", "tags": "11101100100001111100010011001010101110101001101101000000001100000111111121221212111222211121221111211111122112211222122221212222112211121122211211111111111111111111", "positions_angstrom": [[2.226, 3.31, 11.698], [10.238, 4.68, 9.427], [2.105, 0.576, 9.402], [2.556, 7.418, 8.606], [1.228, 2.033, 11.821], [8.248, 1.317, 13.234], [2.048, 0.667, 7.779], [3.734, 3.728, 5.846], [1.674, 9.544, 9.731], [0.396, 8.59, 7.562], [4.088, 7.032, 8.256], [5.14, 9.681, 6.727], [4.251, 5.845, 7.169], [1.689, 0.796, 12.754], [4.938, 10.34, 11.76], [8.007, 3.839, 12.332], [0.171, 7.344, 9.808], [0.882, 5.599, 11.598], [7.866, 5.01, 7.457], [4.957, 4.532, 6.53], [5.914, 10.472, 7.929], [8.23, 10.491, 9.175], [1.022, 4.642, 8.42], [4.654, 8.32, 7.466], [6.24, 1.467, 10.109], [6.357, 8.879, 10.069], [7.579, 8.41, 7.757], [7.849, 2.363, 8.196], [8.816, 2.432, 12.242], [9.134, 9.117, 5.685], [1.11, 9.006, 15.146], [1.551, 3.405, 7.508], [7.16, 4.247, 9.831], [1.189, 8.236, 8.91], [7.051, 9.05, 12.647], [10.231, 5.947, 10.496], [6.736, 1.237, 16.326], [7.139, 3.821, 8.276], [4.276, 1.5, 16.454], [9.204, 5.132, 5.314], [2.228, 4.804, 11.124], [6.347, 9.361, 5.652], [3.873, 10.435, 6.054], [2.257, 4.855, 9.479], [5.841, 9.012, 11.606], [7.524, 7.031, 5.57], [6.205, 5.675, 11.739], [1.091, 1.507, 10.265], [2.306, 0.413, 6.196], [3.608, 1.025, 9.872], [7.704, 5.474, 5.908], [7.001, 9.549, 8.752], [0.225, 5.644, 5.701], [2.143, 3.384, 5.966], [7.676, 8.526, 6.132], [5.615, 3.677, 7.747], [6.231, 4.824, 5.502], [2.024, 1.841, 5.462], [4.864, 6.551, 9.584], [8.752, 1.977, 10.698], [0.423, 7.21, 5.245], [0.58, 5.734, 7.295], [1.295, 9.807, 5.53], [1.266, 4.502, 5.137], [0.193, 8.676, 5.97], [4.848, 6.361, 11.196], [7.54, 4.931, 11.237], [7.771, 1.485, 9.56], [8.736, 6.026, 11.079], [4.785, 2.531, 13.599], [4.752, 2.353, 12.002], [4.857, 1.19, 10.883], [9.202, 6.88, 22.029], [2.409, 2.748, 18.048], [7.453, 9.632, 23.802], [5.705, 8.343, 23.422], [3.943, 0.204, 20.25], [2.207, 4.36, 21.839], [2.278, 0.214, 18.261], [3.957, 1.95, 23.861], [0.353, 6.524, 16.491], [5.692, 3.774, 14.008], [9.146, 7.921, 18.229], [9.209, 3.101, 23.427], [0.454, 0.516, 22.328], [5.711, 4.351, 21.842], [0.458, 1.95, 23.856], [9.272, 0.355, 18.135], [0.469, 0.284, 20.088], [7.537, 2.925, 19.907], [9.203, 8.344, 23.421], [7.372, 1.443, 18.371], [3.95, 9.634, 23.796], [7.454, 7.192, 23.849], [3.906, 2.969, 20.037], [0.422, 2.911, 19.583], [3.862, 5.46, 19.959], [3.993, 8.219, 19.829], [7.454, 5.761, 22.322], [4.05, 1.459, 18.626], [7.518, 0.259, 20.128], [0.399, 8.277, 20.067], [5.737, 9.297, 19.767], [8.963, 2.914, 17.74], [2.195, 9.325, 19.746], [3.952, 7.194, 23.848], [3.954, 4.389, 23.794], [0.401, 6.892, 18.519], [0.604, 1.36, 18.195], [0.45, 9.635, 23.793], [3.953, 5.763, 22.322], [7.475, 6.821, 18.691], [1.733, 5.255, 17.9], [7.459, 1.948, 23.863], [3.955, 0.516, 22.334], [0.456, 4.39, 23.79], [2.742, 3.218, 16.045], [5.708, 9.602, 21.844], [2.205, 6.882, 22.024], [5.709, 3.098, 23.429], [2.207, 1.63, 22.04], [6.026, 5.404, 18.18], [5.704, 6.876, 22.032], [5.683, 0.183, 18.37], [2.202, 9.606, 21.838], [9.207, 4.355, 21.839], [2.208, 3.102, 23.425], [5.708, 1.627, 22.047], [2.199, 4.102, 19.652], [8.907, 5.205, 18.04], [9.205, 1.63, 22.043], [7.456, 0.513, 22.335], [0.402, 5.471, 20.116], [7.758, 4.207, 16.112], [1.298, 4.485, 15.638], [2.204, 8.346, 23.418], [7.523, 5.475, 20.242], [5.726, 4.099, 19.705], [0.454, 5.765, 22.317], [7.459, 4.388, 23.797], [9.199, 9.605, 21.842], [9.206, 4.019, 19.768], [9.221, 9.446, 19.719], [0.455, 7.194, 23.844], [7.53, 10.22, 14.309], [5.982, 5.192, 15.466], [2.383, 0.293, 14.679], [5.493, 1.332, 15.821], [4.801, 7.805, 11.913], [3.274, 2.602, 14.203], [10.389, 2.667, 12.469], [1.278, 1.518, 16.059], [7.489, 8.224, 20.142], [5.957, 7.996, 18.103], [8.528, 4.114, 17.184], [9.173, 8.618, 14.677], [5.701, 2.689, 18.302], [2.038, 7.963, 18.21], [5.403, 1.179, 14.389], [4.016, 6.798, 18.171], [4.197, 4.527, 16.321], [3.564, 5.518, 11.67], [10.393, 8.731, 14.952], [1.106, 5.431, 16.563]]}, "structure_after_r2SCAN": {"cell_angstrom": [10.5, 10.5, 29.0], "elements": "O O Si O Si O O O O O Si Si O O O O O O O Si O O Si O O O O O Si O O O O Si O Si O Si O O Si O O O Si O O O Si O Si Si Si Si Si O O O O O O O O O Si Si Si Si O Si O Si O O O Hf O O O O O O O Hf Hf O O O O O Hf Hf O O O O O O Hf Hf O O Hf O Hf O O Hf Hf O Hf Hf O O Hf O Hf O O Hf O O O O O O Hf O Hf O O Hf O O O Hf O Hf Hf O O Hf Hf O Bi Bi Bi B O O O O O O B O O O O Bi O O B B", "tags": "11101100100001111100010011001010101110101001101101000000001100000111111121221212111222211121221111211111122112211222122221212222112211121122211211111111111111111111", "positions_angstrom": [[2.258, 3.399, 11.499], [10.28, 4.665, 9.473], [2.118, 0.571, 9.401], [2.556, 7.418, 8.606], [1.285, 2.141, 11.76], [8.377, 1.322, 13.232], [2.048, 0.667, 7.779], [3.734, 3.728, 5.846], [1.692, 9.54, 9.734], [0.396, 8.59, 7.562], [4.088, 7.032, 8.256], [5.14, 9.681, 6.727], [4.251, 5.845, 7.169], [1.857, 1.088, 12.843], [4.966, 10.467, 11.78], [8.005, 3.849, 12.3], [0.163, 7.362, 9.784], [0.983, 5.702, 11.578], [7.866, 5.01, 7.457], [4.957, 4.532, 6.53], [5.914, 10.472, 7.929], [8.238, 10.494, 9.165], [1.022, 4.642, 8.42], [4.654, 8.32, 7.466], [6.242, 1.493, 10.076], [6.41, 8.962, 10.146], [7.579, 8.41, 7.757], [7.849, 2.363, 8.196], [8.854, 2.461, 12.215], [9.134, 9.117, 5.685], [0.659, 10.295, 15.391], [1.551, 3.405, 7.508], [7.203, 4.314, 9.808], [1.189, 8.236, 8.91], [6.993, 9.186, 12.82], [10.286, 5.973, 10.506], [6.847, 2.431, 16.061], [7.139, 3.821, 8.276], [4.386, 2.815, 16.219], [9.204, 5.132, 5.314], [2.299, 4.91, 11.041], [6.347, 9.361, 5.652], [3.873, 10.435, 6.054], [2.29, 4.969, 9.402], [5.865, 9.142, 11.674], [7.524, 7.031, 5.57], [6.296, 5.818, 11.674], [1.09, 1.485, 10.265], [2.306, 0.413, 6.196], [3.615, 1.04, 9.858], [7.704, 5.474, 5.908], [7.001, 9.549, 8.752], [0.225, 5.644, 5.701], [2.143, 3.384, 5.966], [7.676, 8.526, 6.132], [5.615, 3.677, 7.747], [6.231, 4.824, 5.502], [2.024, 1.841, 5.462], [4.948, 6.646, 9.552], [8.761, 2.012, 10.67], [0.423, 7.21, 5.245], [0.58, 5.734, 7.295], [1.295, 9.807, 5.53], [1.266, 4.502, 5.137], [0.193, 8.676, 5.97], [4.916, 6.485, 11.145], [7.601, 4.973, 11.206], [7.774, 1.48, 9.546], [8.806, 6.055, 11.109], [4.74, 3.017, 13.396], [4.756, 2.56, 11.852], [4.859, 1.29, 10.866], [9.29, 8.356, 21.693], [2.526, 4.31, 17.642], [7.54, 11.108, 23.467], [5.793, 9.819, 23.087], [4.005, 1.66, 19.93], [2.294, 5.836, 21.504], [2.348, 1.724, 17.963], [4.044, 3.426, 23.526], [0.506, 8.151, 15.999], [5.752, 4.193, 13.755], [9.26, 9.439, 17.877], [9.296, 4.577, 23.092], [0.542, 1.992, 21.993], [5.798, 5.827, 21.507], [0.546, 3.426, 23.52], [9.344, 1.841, 17.842], [0.542, 1.752, 19.777], [7.628, 4.399, 19.584], [9.291, 9.82, 23.086], [7.438, 2.894, 18.012], [4.037, 11.11, 23.461], [7.541, 8.668, 23.514], [3.967, 4.461, 19.708], [0.494, 4.411, 19.234], [3.835, 6.971, 19.592], [4.115, 9.67, 19.447], [7.542, 7.237, 21.987], [4.125, 2.954, 18.304], [7.598, 1.711, 19.803], [0.496, 9.742, 19.762], [5.84, 10.756, 19.447], [9.027, 4.407, 17.378], [2.296, 10.818, 19.418], [4.039, 8.67, 23.513], [4.042, 5.865, 23.459], [0.501, 8.428, 18.209], [0.624, 2.86, 17.873], [0.538, 11.111, 23.458], [4.04, 7.239, 21.987], [7.57, 8.318, 18.328], [1.674, 6.814, 17.515], [7.546, 3.424, 23.528], [4.043, 1.992, 21.999], [0.544, 5.866, 23.455], [2.794, 4.454, 15.562], [5.796, 11.078, 21.509], [2.293, 8.358, 21.689], [5.796, 4.574, 23.094], [2.295, 3.106, 21.705], [5.98, 6.968, 18.035], [5.792, 8.352, 21.697], [5.742, 1.671, 18.116], [2.29, 11.082, 21.503], [9.294, 5.831, 21.504], [2.295, 4.578, 23.089], [5.795, 3.103, 21.712], [2.27, 5.61, 19.271], [9.0, 6.704, 17.63], [9.293, 3.106, 21.708], [7.544, 1.989, 22.0], [0.496, 6.976, 19.782], [7.664, 5.694, 15.835], [1.463, 5.958, 15.295], [2.291, 9.822, 23.083], [7.708, 6.964, 19.891], [5.796, 5.535, 19.393], [0.541, 7.241, 21.982], [7.547, 5.864, 23.462], [9.286, 11.081, 21.507], [9.256, 5.513, 19.42], [9.316, 10.926, 19.397], [0.542, 8.67, 23.509], [7.619, 10.337, 14.459], [5.984, 6.11, 14.525], [2.197, 1.139, 14.918], [5.577, 2.368, 15.625], [4.862, 7.881, 11.959], [3.242, 3.374, 13.939], [10.431, 2.788, 12.365], [1.225, 2.867, 15.834], [7.58, 9.661, 19.8], [6.105, 9.526, 17.689], [8.565, 5.594, 16.815], [9.222, 8.906, 14.79], [5.801, 4.175, 17.967], [2.118, 9.488, 17.879], [5.342, 1.784, 14.345], [4.196, 8.283, 17.777], [4.312, 5.732, 15.674], [3.657, 5.586, 11.6], [10.41, 9.042, 15.315], [1.214, 6.963, 16.14]]}, "run_times": ["melt and quench of 2 cells with the learned potential PET-MAD, 64 runs (164 atoms): 2,165 to 8,249 s each on 4 vCPUs (AMD EPYC, Intel Xeon).", "r²SCAN relaxation, 128 runs (164 atoms): 113 to 926 s each on 16 vCPUs (AMD EPYC, Intel Xeon).", "HSE06 single point, 4 runs (164 atoms): 850 to 1,168 s each on 16 vCPUs (Intel Xeon)."]}